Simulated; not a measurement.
{"formula": "Hf3Pt4Si4", "space_group": "Immm", "property": "plasma frequency and Fermi velocity", "method": {"name": "r²SCAN", "program": "The DFT code and BoltzTraP2 26.3.1", "known_error": "In our tests on 28 metals, its plasma frequencies missed the measured ones by 13% in the median and were mostly too high, most of all in the magnets Fe and FeSn, at 1.7 and 2.6 times the measured."}, "notes": ["BoltzTraP2 interpolated the bands from 4063 irreducible k-points. The sums over the Fermi surface are at 300 K, without spin–orbit coupling. The plasma frequency is Drude's, unscreened. All electrons are taken to have one mean free path λ, which isn't calculated. Correlations that make electrons heavier are left out."], "structure": {"cell": {"a": 4.002, "b": 6.771, "c": 12.988}, "sites": [["Hf", "2a", 0, 0, 0], ["Hf", "4j", 0.5, 0, 0.3804], ["Pt", "8l", 0, 0.2932, 0.3278], ["Si", "4h", 0, 0.1849, 0.5], ["Si", "4i", 0, 0, 0.2134]], "relaxed_in": "r²SCAN", "starting_structure": "a calculated one from the Alexandria database"}, "values": {"plasma_frequency_eV": 1.65, "rms_fermi_velocity_1e5_m_per_s": 3.23, "resistivity_times_mean_free_path_1e-16_ohm_m2": 68.5, "lowest_plasma_frequency_eV": 1.4, "highest_plasma_frequency_eV": 1.87, "resistivity_times_mean_free_path_along_best_axis_1e-16_ohm_m2": 60.3, "resistivity_times_mean_free_path_along_worst_axis_1e-16_ohm_m2": 79.6}, "ground_state": {"method": "r²SCAN", "program": "dft", "energy_above_hull_meV_per_atom": 71, "magnetic_order": "none"}, "notes_on_the_results": {"notes": ["The plasma frequency is 1.87 eV along a, 1.65 along b and 1.40 along c, with a root mean square of 1.65. On their own k-mesh, these sums have 0.16 states per eV and atom at the Fermi level.", "The resistivity times λ is 60.3 × 10⁻¹⁶ Ω m² along a, 68.3 along b and 79.6 along c, with a harmonic mean of 68.5."]}, "run_times": {"this_property": ["r²SCAN single point with band energies, 11 runs (11 atoms, 240 k-points): from 9 s (bands at 77 k-points) to 95 s (bands at 1,355 k-points) on 16 vCPUs, summing to 6.2 min.", "BoltzTraP2, band interpolation and Boltzmann transport, 4 runs (11 atoms): from 3 s (4 bands, 77 irreducible k-points) to 11 s (5 bands, 1,483 irreducible k-points) on 4 vCPUs (AMD EPYC), summing to 21 s.", "BoltzTraP2, band interpolation and Boltzmann transport (11 atoms, 5 bands, 4,063 irreducible k-points): 51 s on 32 vCPUs (Intel Xeon).", "Together these used 2.1 vCPU-hours."]}}